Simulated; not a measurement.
{"formula": "C4H7N3O2", "space_group": "P2_1/c", "property": "relaxed structure and formation energy", "method": {"name": "r²SCAN+rVV10", "program": "dft", "known_error": "On molecular and organic crystals with hydrogen in our tests, none with a Hubbard U, it put 14 formation energies 0.1 eV per atom below their measured enthalpies, and made volumes 5% too small, on average. Its competing phases and elements may have used any of our builds. Put on one zero, their energies agreed within 0.13 meV per atom in nine of ten, but about one magnetic run in fifty ended in another state."}, "notes": ["A learned potential took the relaxation's first steps, and DFT finished it. No distortion of lower symmetry was looked for, except any that an order of spins or orbitals brings, so the crystal may be unstable against one.", "The hull is built from a list of measured and predicted phases of these elements, in the same method. Most of those were relaxed by a learned potential and then loosely by DFT, which in a few left the potential's cell as it was.", "The formation energy leaves out zero-point energy, which matters with so much hydrogen, and in our tests those of compounds rich in N–H bonds lay 0.06 to 0.19 eV per atom below their measured enthalpies.", "The cohesive energy is relative to free atoms, and not to free molecules.", "An organic compound can lie far above the hull and still keep, since its bonds change only over high barriers.", "The groups are judged by their atoms' distances, and leave out bonds to metals.", "A label such as C1 counts that element's sites, in the structure's order.", "The formation energy is relative to graphite, H₂ molecules, O₂ molecules and N₂ molecules.", "In a crystal of molecules, the gap in r²SCAN+rVV10 was typically 35 to 45% narrower than by G₀W₀ in our tests."], "structure": {"cell": {"a": 7.592, "b": 9.762, "c": 7.33, "beta": 102.23}, "sites": [["C", "4e", 0.0024, 0.1223, 0.24], ["C", "4e", 0.2389, 0.2408, 0.1568], ["C", "4e", 0.2453, -0.002, 0.1624], ["C", "4e", 0.3257, 0.1158, 0.1273], ["H", "4e", 0.0264, 0.5904, 0.7464], ["H", "4e", 0.2547, 0.0507, 0.6593], ["H", "4e", 0.2704, 0.6757, 0.0512], ["H", "4e", 0.2832, 0.7354, 0.3797], ["H", "4e", 0.3004, 0.6021, 0.6446], ["H", "4e", 0.4328, 0.1397, 0.5881], ["H", "4e", 0.4503, 0.1163, 0.0787], ["O", "4e", 0.1504, 0.6173, 0.2176], ["O", "4e", 0.3559, 0.7097, 0.9797], ["N", "4e", 0.079, 0.2416, 0.2094], ["N", "4e", 0.0877, 0.0007, 0.2207], ["N", "4e", 0.314, 0.1397, 0.6316]], "relaxed_in": "r²SCAN+rVV10", "before_relaxation": {"source": "a measured one from the Crystallography Open Database", "space_group": "P2_1/c", "cell": {"a": 7.716, "b": 9.834, "c": 7.513, "beta": 100.52}, "sites": [["C", "4e", 0.002, 0.125, 0.24], ["C", "4e", 0.236, 0.2433, 0.1568], ["C", "4e", 0.242, 0.0014, 0.1605], ["C", "4e", 0.3222, 0.1186, 0.1261], ["H", "4e", 0.0277, 0.5805, 0.7424], ["H", "4e", 0.2552, 0.0543, 0.6586], ["H", "4e", 0.2791, 0.6797, 0.0403], ["H", "4e", 0.2866, 0.7412, 0.3853], ["H", "4e", 0.2995, 0.5983, 0.6436], ["H", "4e", 0.4264, 0.1382, 0.5889], ["H", "4e", 0.4416, 0.1199, 0.0762], ["O", "4e", 0.1482, 0.6208, 0.217], ["O", "4e", 0.3538, 0.7089, 0.9746], ["N", "4e", 0.0791, 0.2444, 0.2109], ["N", "4e", 0.0853, 0.0043, 0.2186], ["N", "4e", 0.311, 0.1379, 0.631]]}}, "values": {"formation_energy_eV_per_atom": -0.444, "energy_above_hull_meV_per_atom": 94, "cohesive_energy_eV_per_atom": 4.65, "band_gap_eV": 3.91, "gap_is_direct": false, "least_direct_gap_eV": 3.98, "density_g_per_cm3": 1.62, "volume_Å3_per_atom": 8.3, "magnetic_order": "none", "covalent_groups_of_non_metals_per_formula_unit": {"C4H5N3O": 1, "H2O": 1}, "dimensions_of_bonding": 0, "is_polar": false, "nearest_neighbours_Å": {"H–O": 0.97, "H–N": 1.02, "C–H": 1.08, "C–O": 1.26, "C–N": 1.33}, "neighbours": {"C1": "1 O at 1.26 Å and 2 N at 1.34 and 1.37 Å", "C2": "2 N at 1.33 and 1.35 Å and 1 C at 1.42 Å", "C3": "1 H at 1.08 Å, 1 C at 1.35 Å and 1 N at 1.35 Å (C–C–N 121°)", "C4": "1 H at 1.08 Å and 2 C at 1.35 and 1.42 Å (C–C–C 117°)", "H1": "1 N at 1.04 Å, facing 1 N at 1.88 Å (N–H···N 178°)", "H2 and H6": "1 N at 1.02 Å, facing 1 O at 1.90 to 1.91 Å (N–H···O 159 to 178°)", "H3 and H4": "1 O at 0.97 to 0.98 Å, facing 1 O at 1.76 to 1.80 Å (O–H···O 169 to 173°)", "H5 and H7": "1 C at 1.08 Å", "O1": "1 C at 1.26 Å", "O2": "2 H at 0.97 and 0.98 Å (105° apart)", "N1": "2 C at 1.34 and 1.35 Å (119° apart)", "N2": "1 H at 1.04 Å and 2 C at 1.35 and 1.37 Å (C–N–C 121°)", "N3": "2 H at 1.02 Å (121° apart) and 1 C at 1.33 Å"}, "lowest_mixture_of_other_formulas": [{"formula": "NH4CH2O2N", "space_group": "Ibam", "share_of_atoms": 0.688, "formation_energy_eV_per_atom": -0.731, "structure_is_from": "the Materials Project"}, {"formula": "C3H6N6", "space_group": "P2_1/c", "share_of_atoms": 0.156, "formation_energy_eV_per_atom": -0.23}, {"formula": "C", "share_of_atoms": 0.156}], "energy_above_that_mixture_meV_per_atom": 94}, "measured": ["Measured at 90 K: a = 7.716 Å, b = 9.834 Å, c = 7.513 Å and β = 100.52° (Jha et al., Acta Crystallographica B, 2020; COD 2022035). The relaxed volume is 5.3% smaller. In the measured cell, the relaxed fractional coordinates put every atom but H within 0.05 Å of its measured place, and every H within 0.13 Å. A measured place of H is often rough, above all where it was found with X-rays, which hardly see H and put it too near the atom that it is bonded to.", "Measured: volume 8.76 Å³/atom (90 K, diffraction)."], "notes_on_the_results": {"notes": ["Its volume ends 5% smaller than in the measured structure from which it began. The calculation leaves out thermal and zero-point expansion.", "The strongest bonds, judged by their lengths, form separate C₄H₅ON₃ and H₂O groups, and the shortest contact between those is H–O at 1.76 Å. Between atoms other than H it is O–O at 2.73 Å.", "Another structure of this formula, in space group P2_1/c too, made of separate C₄H₇O₂N₃ molecules, lies 203 meV per atom above the crystal.", "No moments survive from a start with parallel spins.", "The band gap is indirect, from the zone-boundary point k = (0.5, 0, 0) to Γ. The least direct gap lies at a point near k = (0.26, 0, 0.07). Here k is in the reciprocal axes of the conventional cell."]}, "run_times": {"relaxation_and_ground_state": ["The learned potential PET-MAD, first guess at the structure, which DFT may not use (64 atoms): 31 s on 4 vCPUs (AMD EPYC).", "r²SCAN+rVV10 single point (64 atoms, 16 k-points, spin-polarised): 12 s on 16 vCPUs (AMD EPYC).", "r²SCAN+rVV10 relaxation, 3 runs (64 atoms): from 7 s (20 k-points, 2 steps) to 23 s (16 k-points, 13 steps) on 16 vCPUs (AMD EPYC), summing to 42 s.", "r²SCAN+rVV10 single point with band energies, 3 runs (64 atoms, 20 k-points): from 10 s (bands at 29 k-points) to 23 s (bands at 19 k-points) on 16 vCPUs, summing to 45 s.", "Together these used 28 vCPU-minutes."]}}